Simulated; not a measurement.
{"formula": "Sr2Au2Al3", "space_group": "C2/m", "property": "Mössbauer parameters", "of": {"nucleus": "197Au"}, "method": {"name": "r²SCAN", "program": "dft", "known_error": "Those of linear gold(I) were 11 to 38% too small, and those of square-planar gold(III) up to 1.9 mm/s off, most of all where the measured one is near zero."}, "notes": ["Spin–orbit coupling is left out, which can move the gradients at and beside Au. In our tests it moved some heavy elements' by next to nothing, and Bi's in Bi₂Se₃ by over half.", "The line was fitted to shifts from −1.47 to +2.45 mm/s, so one outside that range may be further off."], "structure": {"cell": {"a": 11.692, "b": 4.303, "c": 7.638, "beta": 121.58}, "sites": [["Sr", "4i", 0.3656, 0, 0.2335], ["Au", "4i", 0.3622, 0, 0.787], ["Al", "2a", 0, 0, 0], ["Al", "4i", 0.1486, 0, 0.4281]], "relaxed_in": "r²SCAN", "starting_structure": "a calculated one from the Alexandria database"}, "values": {"sites": {"Au": {"isomer_shift_mm_per_s": null, "quadrupole_splitting_mm_per_s": -1.51, "Vzz_1e21_V_per_m2": -13.1, "asymmetry": 0.76, "Vzz_axis": "along b"}}}, "ground_state": {"method": "r²SCAN", "program": "dft", "energy_above_hull_meV_per_atom": 66, "magnetic_order": "none"}, "notes_on_the_results": {"notes": ["The parameters are for atoms at rest. Velocities are for the γ ray of 77.3 keV. The splitting has the sign of eQVzz, for the ground level's tabulated quadrupole moment Q of +547 mb (Stone, IAEA, INDC(NDS)-0833, 2021).", "At Au the isomer shift comes out as +4.75 mm/s.", "By Löwdin's projections in the DFT code, Au's d orbitals hold 9.56 electrons, and dxy + dx²−y² − (dxz + dyz)/2 − dz² is +0.03, with z along the axis of Vzz. These counts move charge from anions to cations, so they compare only between sites with like neighbours, and to about 0.03 electron. A positive imbalance makes Vzz more positive, but uneven p orbitals, which aren't counted, often outweigh it.", "The isomer shift is against a source in Pt, from the density at the nucleus by a straight line that is fitted to the measured shifts of 12 sites. It misses those by nearly a fifth of their range, so the shift isn't given as a value."]}, "run_times": {"this_property": ["r²SCAN single point with electric field gradients (7 atoms, 2,673 k-points): 2.7 min on 4 vCPUs (Intel Xeon).", "r²SCAN single point with electric field gradients on a coarser k-mesh as a check (7 atoms, 1,200 k-points): 3.2 min on 4 vCPUs (Intel Xeon).", "r²SCAN single point (7 atoms, 576 k-points): 9 s on 16 vCPUs (AMD EPYC).", "Together these used 26 vCPU-minutes."]}}